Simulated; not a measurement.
{"formula": "Zn3(PO4)2", "space_group": "C2/c", "property": "Raman spectrum", "method": {"name": "harmonic modes at Γ, from force constants, Born charges and Raman tensors by perturbation theory in r²SCAN, with Placzek's formula for a powder's areas at 532 nm and 300 K, off resonance", "program": "The DFT code, with our own scripts for the modes, their symmetries and their areas", "known_error": "In our tests on 40 insulators, half of 110 measured Raman lines were met within 1.4%, and nine in ten within 7%; the line of largest area was the one that is measured strongest in 8 of 10 crystals (whose spectra we took from memory), and no efficiency was set against a measured one."}, "notes": ["Strongest means of largest area. Widths aren't calculated, and a narrow line may stand taller.", "Only a few kinds of bond are examined in naming a mode's motion, so it may also stretch others.", "The remaining notes are on the crystal's structure and ground state.", "The gap in r²SCAN is typically 20 to 30% too narrow, by our tests."], "structure": {"cell": {"a": 8.192, "b": 5.647, "c": 14.971, "beta": 105.07}, "sites": [["Zn", "4e", 0, 0.2479, 0.25], ["Zn", "8f", 0.2323, 0.4456, 0.9323], ["P", "8f", 0.1597, 0.4296, 0.6286], ["O", "8f", 0.0074, 0.4702, 0.3542], ["O", "8f", 0.1191, 0.1942, 0.5779], ["O", "8f", 0.209, 0.0813, 0.2789], ["O", "8f", 0.2173, 0.3931, 0.0629]], "relaxed_in": "r²SCAN", "starting_structure": "a measured one from the Crystallography Open Database"}, "values": {"lines_allowed_by_symmetry": 39, "strongest_line_cm-1": 86, "strongest_line_percent_of_area": 17, "strongest_line_efficiency_1e-9_per_cm_per_sr": 27, "total_efficiency_1e-9_per_cm_per_sr": 160, "lines": [{"frequency_cm-1": 39, "symmetry": "Bg", "area_percent_of_strongest": null, "kinetic_energy_and_motion": "Zn 58%, O 29%"}, {"frequency_cm-1": 70, "symmetry": "Bg", "area_percent_of_strongest": 16, "kinetic_energy_and_motion": "Zn 62%, O 30%"}, {"frequency_cm-1": 73, "symmetry": "Ag", "area_percent_of_strongest": 5, "kinetic_energy_and_motion": "Zn 61%, O 27%"}, {"frequency_cm-1": 86, "symmetry": "Ag", "area_percent_of_strongest": 100, "kinetic_energy_and_motion": "Zn 60%, O 34%"}, {"frequency_cm-1": 99, "symmetry": "Ag", "area_percent_of_strongest": 52, "kinetic_energy_and_motion": "Zn 50%, O 40%"}, {"frequency_cm-1": 117, "symmetry": "Bg", "area_percent_of_strongest": "<1", "kinetic_energy_and_motion": "Zn 51%, O 41%"}, {"frequency_cm-1": 124, "symmetry": "Bg", "area_percent_of_strongest": "<1", "kinetic_energy_and_motion": "O 78%, Zn 18%; turns PO₄ groups"}, {"frequency_cm-1": 129, "symmetry": "Ag", "area_percent_of_strongest": 41, "kinetic_energy_and_motion": "O 83%; turns PO₄ groups"}, {"frequency_cm-1": 159, "symmetry": "Bg", "area_percent_of_strongest": "<1", "kinetic_energy_and_motion": "Zn 43%, O 38%, P 19%"}, {"frequency_cm-1": 163, "symmetry": "Ag", "area_percent_of_strongest": 10, "kinetic_energy_and_motion": "Zn 43%, O 39%, P 18%"}, {"frequency_cm-1": 179, "symmetry": "Ag", "area_percent_of_strongest": 3, "kinetic_energy_and_motion": "Zn 51%, O 39%"}, {"frequency_cm-1": 185, "symmetry": "Bg", "area_percent_of_strongest": "<1", "kinetic_energy_and_motion": "Zn 79%, O 18%"}, {"frequency_cm-1": 192, "symmetry": "Bg", "area_percent_of_strongest": "<1", "kinetic_energy_and_motion": "O 52%, Zn 40%"}, {"frequency_cm-1": 232, "symmetry": "Ag", "area_percent_of_strongest": 4, "kinetic_energy_and_motion": "O 74%, Zn 17%"}, {"frequency_cm-1": 235, "symmetry": "Bg", "area_percent_of_strongest": 1, "kinetic_energy_and_motion": "O 66%, Zn 25%"}, {"frequency_cm-1": 253, "symmetry": "Ag", "area_percent_of_strongest": 19, "kinetic_energy_and_motion": "Zn 54%, O 38%"}, {"frequency_cm-1": 262, "symmetry": "Bg", "area_percent_of_strongest": "<1", "kinetic_energy_and_motion": "Zn 54%, O 37%"}, {"frequency_cm-1": 320, "symmetry": "Ag", "area_percent_of_strongest": "<1", "kinetic_energy_and_motion": "O 65%, Zn 24%"}, {"frequency_cm-1": 325, "symmetry": "Bg", "area_percent_of_strongest": 2, "kinetic_energy_and_motion": "O 60%, Zn 29%"}, {"frequency_cm-1": 422, "symmetry": "Ag", "area_percent_of_strongest": 48, "kinetic_energy_and_motion": "O 83%; bends PO₄ groups"}, {"frequency_cm-1": 428, "symmetry": "Bg", "area_percent_of_strongest": 3, "kinetic_energy_and_motion": "O 80%; bends PO₄ groups"}, {"frequency_cm-1": 455, "symmetry": "Ag", "area_percent_of_strongest": 8, "kinetic_energy_and_motion": "O 86%; turns PO₄ groups"}, {"frequency_cm-1": 462, "symmetry": "Bg", "area_percent_of_strongest": "<1", "kinetic_energy_and_motion": "O 74%, Zn 18%; stretches Zn–O"}, {"frequency_cm-1": 504, "symmetry": "Bg", "area_percent_of_strongest": 1, "kinetic_energy_and_motion": "O 93%; bends PO₄ groups"}, {"frequency_cm-1": 506, "symmetry": "Ag", "area_percent_of_strongest": 21, "kinetic_energy_and_motion": "O 90%; bends PO₄ groups"}, {"frequency_cm-1": 544, "symmetry": "Bg", "area_percent_of_strongest": 3, "kinetic_energy_and_motion": "O 70%, P 27%; bends PO₄ groups"}, {"frequency_cm-1": 544, "symmetry": "Ag", "area_percent_of_strongest": 7, "kinetic_energy_and_motion": "O 70%, P 28%; bends PO₄ groups"}, {"frequency_cm-1": 584, "symmetry": "Ag", "area_percent_of_strongest": 20, "kinetic_energy_and_motion": "O 65%, P 30%; bends PO₄ groups"}, {"frequency_cm-1": 585, "symmetry": "Bg", "area_percent_of_strongest": "<1", "kinetic_energy_and_motion": "O 65%, P 30%; bends PO₄ groups"}, {"frequency_cm-1": 671, "symmetry": "Ag", "area_percent_of_strongest": 1, "kinetic_energy_and_motion": "O 84%; bends PO₄ groups"}, {"frequency_cm-1": 676, "symmetry": "Bg", "area_percent_of_strongest": "<1", "kinetic_energy_and_motion": "O 83%; bends PO₄ groups"}, {"frequency_cm-1": 947, "symmetry": "Bg", "area_percent_of_strongest": 3, "kinetic_energy_and_motion": "O 73%, P 26%; stretches P–O"}, {"frequency_cm-1": 955, "symmetry": "Ag", "area_percent_of_strongest": 55, "kinetic_energy_and_motion": "O 75%, P 25%; stretches P–O"}, {"frequency_cm-1": 998, "symmetry": "Bg", "area_percent_of_strongest": 5, "kinetic_energy_and_motion": "O 83%, P 17%; stretches P–O"}, {"frequency_cm-1": 998, "symmetry": "Ag", "area_percent_of_strongest": 57, "kinetic_energy_and_motion": "O 81%, P 19%; stretches P–O"}, {"frequency_cm-1": 1044, "symmetry": "Ag", "area_percent_of_strongest": 59, "kinetic_energy_and_motion": "O 68%, P 32%; stretches P–O antisymmetrically"}, {"frequency_cm-1": 1044, "symmetry": "Bg", "area_percent_of_strongest": 3, "kinetic_energy_and_motion": "O 69%, P 31%; stretches P–O antisymmetrically"}, {"frequency_cm-1": 1156, "symmetry": "Ag", "area_percent_of_strongest": 22, "kinetic_energy_and_motion": "O 58%, P 42%; stretches P–O antisymmetrically"}, {"frequency_cm-1": 1176, "symmetry": "Bg", "area_percent_of_strongest": 4, "kinetic_energy_and_motion": "O 58%, P 41%; stretches P–O antisymmetrically"}], "optical_modes_by_where_symmetry_allows_them": {"Raman": "19Ag + 20Bg", "infrared": "18Au + 18Bu"}, "mean_electronic_permittivity": 2.72}, "ground_state": {"method": "r²SCAN", "program": "dft", "energy_above_hull_meV_per_atom": 0, "magnetic_order": "none"}, "notes_on_the_results": {"notes": ["Its lines under 50 cm⁻¹ aren't counted among the strongest, in the shares or in the efficiencies. They lie close to the laser's own line, and their areas go nearly as the inverse square of an unsure frequency. As calculated, and in percent of the strongest line above 50 cm⁻¹, the area is 4 at 39 cm⁻¹.", "In the vibration at 86 cm⁻¹, with the largest move of an atom taken as 0.1 Å, the first-order changes of length include 0.00 to +0.02 Å for Zn–O (1.89 to 2.01 Å long, and changing most at 1.99).", "For the three strongest lines above 50 cm⁻¹, the sites with at least 15% of the kinetic energy are: Zn1 (30%) and Zn2 (30%) in the Ag line at 86 cm⁻¹; O2 (47%), P (32%) and O3 (17%) in the Ag line at 1044 cm⁻¹; O4 (66%) and P (19%) in the Ag line at 998 cm⁻¹. An element's sites are numbered in the structure's order.", "A separate calculation of its harmonic spectrum, by frozen waves, found no imaginary mode at its own wavevectors."]}, "run_times": {"this_property": ["r²SCAN DFPT Γ-point phonons, permittivity and Born charges with their ground state (26 atoms, 32 k-points, further k-points of its own for the field's response): 62 s on 16 vCPUs (AMD EPYC).", "r²SCAN DFPT Raman tensors and χ⁽²⁾ with their ground state (26 atoms, 12 k-points, 54-point k-mesh for the density and further k-points of its own for the field's response): 2.4 min on 16 vCPUs (AMD EPYC).", "Together these used 54 vCPU-minutes."]}}